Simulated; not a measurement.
{"formula": "Y2SiO5", "space_group": "C2/c", "property": "the electronic permittivity and Born charges in a chosen functional, on the same structure", "method": {"name": "the electrons' response, starting from the crystal as relaxed in r²SCAN", "program": "our DFT code", "settings": {"functional": "pbesol"}, "run_in": "PBEsol", "as_run": ["Our DFT code calculated the response to a field by perturbation theory in PBEsol, on the structure from r²SCAN."], "by_quantity": ["birefringence: PBEsol, on the structure from r²SCAN, of the electrons alone, at long wavelengths; in size", "electronic permittivity: PBEsol, on the structure from r²SCAN", "refractive index: PBEsol, on the structure from r²SCAN, of the electrons alone, at long wavelengths"], "in_general": "Perturbation theory in the chosen functional, with no U, gives the electrons' response to a uniform field, with local fields and exchange and correlation. The structure and magnetic order stay the ground state's, so a difference between functionals is the electrons' alone. Against about 20 crystals' measurements, the mean permittivity in PBEsol was typically 10% high, in r²SCAN 4% high and in HSE06 2% off, more at narrow gaps. Our DFT code, or in a repeat VASP, gives the permittivity and the Born charges, and our own scripts impose the crystal's symmetry and the charges' sum rule, and take square roots for the indices."}, "notes": ["Our DFT code calculated the response to a field by perturbation theory in PBEsol, on the structure from r²SCAN."], "values": {"electronic_permittivity_in_PBEsol": 3.55, "refractive_index_in_PBEsol": 1.885, "birefringence_in_PBEsol": 0.032}, "structure": {"cell": {"a": 14.434, "b": 6.736, "c": 10.424, "beta": 122.21}, "sites": [["Y", "8f", 0.0366, 0.2446, 0.4652], ["Y", "8f", 0.1415, 0.1237, 0.8351], ["Si", "8f", 0.1814, 0.4094, 0.3076], ["O", "8f", 0.0179, 0.0955, 0.8976], ["O", "8f", 0.0896, 0.4984, 0.1419], ["O", "8f", 0.1191, 0.2131, 0.3203], ["O", "8f", 0.2037, 0.1465, 0.6752], ["O", "8f", 0.2005, 0.4322, 0.9375]], "relaxed_in": "r²SCAN", "starting_structure": "a measured one from the Crystallography Open Database"}, "notes_on_the_results": {"notes": ["Electronic permittivity ε∞, with the ions held: 3.52 along b, and from 3.51 to 3.63 in the plane of a and c, with a mean of 3.55. Well below the gap and above the vibrations, the mean gives a refractive index of 1.885, and the birefringence is 0.032.", "Born charges in e, as means over directions, with their range over an element's sites: Y +3.71 to +3.76, Si +3.23, O −2.37 to −2.05."]}, "run_times": {"this_calculation": ["Our DFT code, PBEsol single point (32 atoms, 30 k-points): 17 s on 4 vCPUs (Intel Xeon).", "Our DFT code, PBEsol DFPT permittivity and Born charges with their ground state (32 atoms, 30 k-points): 74 s on 16 vCPUs (AMD EPYC).", "Together these used 21 vCPU-minutes."]}}